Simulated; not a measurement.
{"formula": "FeB4", "space_group": "Pnnm", "property": "surface energy and work function", "of": {"face": "(0 1 0)", "termination": "half a plane of Fe, with B at 0.67 Å beneath it as cut"}, "method": {"name": "r²SCAN on a slab", "program": "dft", "known_error": "In our r²SCAN tests on four faces of Fe and Ni, work functions were 0.25 to 1.0 eV too low, and Fe's mean surface energy matched measurement; other magnets' are untested."}, "notes": ["The slab was started in the crystal's magnetic order, and no other was tried at the face.", "The surface stress is rough: in our test on one face of a metal, it went from 0.8 to 1.9 N/m with the mesh and the thickness.", "The cut leaves half of one plane on each side, and a face that ends in a whole plane can have very different values.", "The cut breaks 44.3 Fe–B (1.99 to 2.24 Å) and 22.2 B–B (1.70 to 1.98 Å) bonds per nm², for the two new faces together.", "The slab is bare and stoichiometric. A learned potential (PET-OMat) chose its cut and starting positions, from which r²SCAN relaxed it. A reconstruction may have been missed, and no other thickness was tried.", "The remaining notes are on the crystal's structure and ground state.", "The measured crystal that matches it was made under high pressure, and may be only metastable at normal pressure.", "r²SCAN puts the magnetic metals Cr, Fe and Co too low in energy beside many of their compounds, so one that has been made can seem unstable, most of all where that element is among its competing phases."], "caution": "The crystal's structure or ground state is in some doubt; see the notes after the results.", "values": {"surface_energy_J_per_m2": 3.29, "work_function_eV": 4.71, "tensile_surface_stress_averaged_over_directions_N_per_m": 9.5, "outer_atoms_move_out_from_slab_middle_A": {"Fe": 0.0}}, "structure": {"cell": {"a": 4.515, "b": 5.251, "c": 2.997}, "sites": [["Fe", "2a", 0, 0, 0], ["B", "4g", 0.1618, 0.3731, 0], ["B", "4g", 0.2478, 0.6874, 0]], "relaxed_in": "r²SCAN", "starting_structure": "a measured one from the Crystallography Open Database", "slab": {"atoms": 40, "thickness_A": 10.5, "surface_cell": {"a": 3.0, "b": 9.03, "gamma": 90.0}}}, "ground_state": {"method": "r²SCAN", "program": "dft", "energy_above_hull_meV_per_atom": 14, "magnetic_order": "ferromagnetic", "kind_of_order_is_decided_in_this_method": false}, "notes_on_the_results": {"notes": ["Another cut of this face gives 3.42 J/m², as the mean of its two sides.", "Another cut of this face gives 3.41 J/m², as the mean of its two sides.", "The remaining notes are on the crystal's structure and ground state.", "The magnetic order is undecided, since the lowest states are too close to rank with confidence. DFT often gives a metal weak moments that the real one lacks, so this one's may not be real."]}, "run_times": {"this_property": ["The learned potential PET-OMat, first guess at the structure, which DFT may not use (10 atoms): 6 s on 4 vCPUs (AMD EPYC).", "The learned potential PET-OMat, screening and relaxations of candidate slabs, 3 runs (at most 96 atoms): from 63 s (1 face) to 3.2 min (13 faces) on 16 vCPUs (AMD EPYC), summing to 5.3 min.", "r²SCAN relaxation in a fixed cell, 8 runs (spin-polarised, cell with vacuum): from 3.3 min (40 atoms, 52 k-points, 7 steps) to 17 min (60 atoms, 52 k-points, 6 steps) on 16 vCPUs, summing to 75 min.", "r²SCAN single point, 15 runs: from 14 s (10 atoms, 2,860 k-points) to 9.5 min (50 atoms, 110 k-points, spin-polarised, cell with vacuum) on 16 vCPUs, summing to 46 min.", "r²SCAN relaxation in a fixed cell, with its SCF unconverged (20 atoms, 104 k-points, spin-polarised, cell with vacuum): 3.4 min on 16 vCPUs (Intel Xeon).", "Together these used 35 vCPU-hours.", "These runs were for 7 cuts of its faces together."]}}